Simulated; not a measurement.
{"formula": "SrBi4S7", "space_group": "Cm", "property": "refractive index and optical absorption", "method": {"name": "r²SCAN+rVV10 by independent particles, moved to HSE06's gap, without excitons, local fields, phonons or spin–orbit coupling", "program": "dft", "known_error": "In our tests on 54 crystals with direct gaps over 1.2 eV, it missed the refractive index measured below the gap by 3% on average, while Abbe numbers were about a quarter too high, and absorption near the edge was often only half the measured."}, "notes": ["If p, d or f levels of Bi form a band edge, spin–orbit coupling mixes them, which can brighten a weak or forbidden transition, though not one that parity forbids, and can shrink the spread between polarisations.", "The onsets share the error of HSE06's gap. In our tests on 56 compounds of Tl, Pb or Bi, HSE06 without spin–orbit coupling missed the measured gap by 0.5 eV on average, and was usually too wide.", "Coordinates of k are in the reciprocal axes of the conventional cell.", "The remaining notes are on the crystal's structure and ground state.", "Without spin–orbit coupling, the gap in r²SCAN+rVV10 of a compound of Pb, Bi or Po can be far wider than the real one, as it is in PbTe and Bi₂Te₃.", "With spin–orbit coupling a gap in r²SCAN+rVV10 is usually too narrow, so it needn't be nearer the real one than the gap without."], "caution": "Some of these results are doubtful; see the notes after them.", "structure": {"cell": {"a": 13.95, "b": 4.025, "c": 11.572, "beta": 102.98}, "sites": [["Sr", "2a", 0, 0, 0], ["Bi", "2a", 0.1485, 0, 0.4674], ["Bi", "2a", 0.2497, 0, 0.8687], ["Bi", "2a", 0.4378, 0, 0.5933], ["Bi", "2a", 0.7695, 0, 0.198], ["S", "2a", 0.0708, 0, 0.6774], ["S", "2a", 0.1468, 0, 0.2313], ["S", "2a", 0.3769, 0, 0.0832], ["S", "2a", 0.5137, 0, 0.4023], ["S", "2a", 0.6483, 0, 0.9776], ["S", "2a", 0.808, 0, 0.4601], ["S", "2a", 0.8453, 0, 0.7809]], "relaxed_in": "r²SCAN+rVV10", "starting_structure": "a calculated one from the Alexandria database"}, "values": {"refractive_index_at_long_wavelengths": 3.14, "electronic_permittivity": 9.84, "refractive_index_at_589_nm": 3.67, "refractive_index_at_589_nm_by_polarisation": {"at 50° from c": 3.46, "at 37° from a": 3.71, "along b": 3.84}, "birefringence_at_long_wavelengths": 0.221, "birefringence_at_589_nm": 0.38, "abbe_number": null, "onset_of_direct_absorption_at_1_per_μm_eV": 2.21, "onset_above_band_gap_eV": 0.58, "onset_of_direct_absorption_at_10_per_μm_eV": 2.59, "direct_absorption_at_589_nm_per_μm": 0.75, "efficiency_of_an_ideal_solar_cell_0.5_μm_thick_by_direct_absorption_percent": 17.5}, "ground_state": {"method": "r²SCAN+rVV10", "program": "dft", "energy_above_hull_meV_per_atom": 36, "magnetic_order": "none"}, "notes_on_the_results": {"notes": ["Every transition is moved up by 0.36 eV, which makes the least direct gap 1.81 eV, as in HSE06. The band gap in HSE06 is 1.62 eV, and without phonons nothing is absorbed between the two.", "The transition across r²SCAN+rVV10's least direct gap, at the zone-boundary point k = (1, 0, −0.5), is weak: its Kane energy 2|p|²/m is 0.29 eV, as a mean over polarisations. The first transition at that point whose mean Kane energy is 1 eV or more lies 0.63 eV higher.", "Direct absorption that is under 1 per μm, but can still matter in a thick piece, begins at the least direct gap of 1.81 eV.", "Some polarisation reaches 1 per μm at 1.83 eV, and at 2.31 eV all of them do, a spread of 0.49 eV. The first polarisation lies at 13° from a and the last at 45° from c, 71° apart. In between, the strongest absorption falls back to 1.2 per μm, at 2.17 eV.", "Up to 9 eV, the mean ε₂, smoothed, has a peak of 17 at 4.1 eV.", "Light of 589 nm lies above the direct gap, so the index there is the real part of a complex one, which we haven't tested and which can change fast with the wavelength. The mean index rises by 0.6317 from 656 to 486 nm, for an Abbe number of 4.2, which doesn't count, since the crystal absorbs at or near those wavelengths.", "Sunlight (AM1.5G) offers 24.7 mA/cm² above the band gap of 1.62 eV, of which a film 500 nm thick on a mirror, with no reflection at its front, absorbs 14.5 by direct transitions. With only the radiative loss of a perfect absorber with that gap, a film's efficiency would be 17.5%.", "Spin–orbit coupling, which is left out, narrows the least direct gap by 0.58 eV, and may move the onsets by as much. The absorption at 589 nm could then be much stronger. A solar cell's efficiency could be far from this one."]}, "run_times": {"this_property": ["HSE06 single point with band energies (12 atoms, 60 k-points, bands at 4 k-points): 47 s on 16 vCPUs (AMD EPYC).", "r²SCAN+rVV10 single point with independent-particle optics, 2 runs (12 atoms, 60 k-points): 58 s (1 k-point for the optics, 24 empty bands) and 11 min (63 empty bands) on 4 vCPUs (AMD EPYC).", "Together these used 60 vCPU-minutes."]}}